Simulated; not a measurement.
{"material": "amorphous SiO₂/largely crystalline HfO₂ with an oxide layer of 50% Ac and 50% Hg", "family": "dipole layers between amorphous silica and largely crystalline hafnia", "design": {"dopant": "Hg", "codopant": "Ac", "share": 50}, "added_cations_1e14_per_cm2": {"Ac": 3.63, "Hg": 3.63}, "method": "Learned potentials made this structure. NEP89 quenched the two films, and PET-MAD relaxed them, and then, with every mass set to 25 u, melted the middle of the stack at 5000 K, held it at 3200 K for 4.5 ps, cooled it to 1400 K in 9 ps and then to 100 K, and relaxed it. r²SCAN at 500 eV (PAW, Γ point, dipole correction) then relaxed it for up to 12 steps, towards 0.12 eV/Å. Atoms tagged 0 stayed where the potentials put them, and those tagged 2 moved as one body. The undoped stacks' and crystalline oxides' values were calculated beforehand in the DFT code, with the same PAW files. A threshold shift is the vacuum step of a blank, which is the same stack with a layer of HfO₂, less this stack's.", "check_against_measurements": "This method missed its check: for six elements, differences between mean shifts were 0.32 V off, where 0.25 was allowed and predicting no change gives 0.44. That supports a large change's direction, and not its size. The other quantities are unchecked. No measured shift was compared for Ac. No measured shift was compared for Hg.", "limits": "There is no silicon channel, gate metal or fixed charge, and the layer was put at the interface by hand. The potentials have no explicit long-range electrostatics. PET-MAD's energies favour large dipoles more than r²SCAN's do, so it probably exaggerates differences between layers. The slab's free faces can set its gap. The melt's height is fixed by an assumed volume for each oxide, which the added thickness mostly repeats.", "note": "This is one small glass. Its step scatters from glass to glass by 0.6 to 1.2 V, depending on the layer, so only the mean of many is a prediction. A state's shares are as the DFT code divides it among the atoms, and another division would give other shares.", "zero_of_the_shifts": "The blank only adds HfO₂ to HfO₂, which should shift nothing, yet its vacuum step lies 0.26 ± 0.05 V from that of the stack with no layer, for an unknown cause. So the zero of these shifts is unsure by about that much, and those from the blank were mostly more negative than the measured ones.", "left_out_of_the_mean_because": "the gap was under 0.2 eV", "r2SCAN": {"vacuum_step_hafnia_less_silica_eV": -0.205, "slab_gap_eV": 0.029, "highest_filled_state_shares": {"Si": 0.0, "O": 0.95, "Hf": 0.03, "Hg": 0.02, "Ac": 0.01}, "lowest_empty_state_shares": {"Si": 0.03, "O": 0.43, "Hf": 0.01, "Hg": 0.52, "Ac": 0.01}, "threshold_shift_V": -0.647, "largest_force_left_eV_per_angstrom": 0.521, "dopants": {"Ac": {"effective_coordination_number": 6.12, "oxygen_bond_angstrom": 2.551, "share_of_its_oxygens_on_Si": 0.38, "share_of_its_oxygens_on_Hf": 0.81}, "Hg": {"effective_coordination_number": 2.95, "oxygen_bond_angstrom": 2.201, "share_of_its_oxygens_on_Si": 0.36, "share_of_its_oxygens_on_Hf": 0.73}}, "Si_O_Si_bridges": 42, "oxygens_on_one_Si": 12, "O_O_bonds": 0}, "structure_from_the_learned_potentials": {"cell_angstrom": [10.5, 10.5, 29.0], "elements": "Si O Si O O O O O O Si O O O O Si Si O Si O Si O O O O Si O Si Si O O Si O O Si Si Si O O O Si O Si O O O Si Si Si Si O O O O O O O O O O O Si Si O O Si O O Si O O O O O O O Hf Hf O O Hf O O O Hf O O Hf O Hf O O Hf O Hf O O Hf Hf O O Hf O O Hf O O O O Hf Hf Hf O O O O O Hf O Hf O O O O O O O O Hf Hf O O O Hf Hf Hf O O O O O O Hf Hf O O O O Hg Ac O O Hg O O Hg Ac Ac O O Ac Hg O", "tags": "000101000011010100011110011110011111011001010010000110010001110111100011112121111121212121212111112212112121222211122122222112111221221212221222111111111111111111", "positions_angstrom": [[9.522, 5.212, 6.24], [1.116, 10.161, 7.451], [8.882, 2.516, 6.233], [2.262, 9.695, 11.152], [2.77, 6.05, 5.408], [8.203, 2.55, 12.746], [8.828, 3.955, 5.456], [6.67, 3.954, 8.806], [2.35, 8.626, 5.526], [1.227, 9.735, 5.861], [2.599, 7.395, 12.21], [7.16, 5.848, 11.625], [7.623, 1.512, 5.966], [3.973, 8.067, 9.972], [9.323, 7.994, 6.18], [3.441, 4.384, 8.966], [2.025, 3.406, 5.145], [4.542, 7.228, 8.691], [2.175, 1.933, 7.196], [3.294, 0.355, 10.64], [8.557, 1.074, 10.459], [0.879, 1.738, 9.495], [2.83, 1.775, 11.256], [5.944, 7.46, 7.872], [6.15, 8.318, 6.492], [4.757, 10.41, 11.126], [9.518, 6.388, 13.943], [10.193, 7.895, 9.306], [3.057, 0.368, 9.038], [8.635, 5.38, 7.608], [1.447, 2.0, 5.739], [4.668, 2.528, 16.066], [6.31, 2.252, 10.758], [6.151, 9.661, 11.487], [8.666, 5.7, 11.089], [1.605, 2.715, 10.652], [1.71, 0.561, 5.018], [4.312, 3.067, 9.257], [7.028, 9.458, 10.125], [3.375, 7.465, 5.976], [9.518, 6.581, 5.398], [7.552, 1.651, 11.637], [7.717, 8.217, 6.072], [4.362, 5.696, 9.251], [3.365, 7.484, 7.601], [2.111, 4.739, 6.122], [2.504, 8.109, 10.762], [8.258, 4.146, 8.583], [6.875, 0.624, 7.132], [3.033, 4.495, 7.417], [9.944, 7.774, 7.686], [8.487, 1.032, 15.959], [0.674, 3.064, 11.866], [5.924, 9.937, 6.585], [8.842, 2.826, 7.831], [9.729, 9.4, 9.723], [4.935, 7.755, 5.521], [0.576, 4.932, 6.62], [10.242, 9.147, 5.492], [1.25, 7.682, 9.784], [8.354, 10.234, 9.57], [5.848, 2.66, 9.268], [5.98, 1.523, 8.125], [2.152, 4.091, 9.919], [9.912, 0.852, 16.746], [8.861, 4.408, 10.078], [9.232, 6.926, 10.164], [1.67, 0.915, 8.348], [10.326, 1.927, 5.862], [8.086, 10.448, 7.978], [10.393, 5.35, 14.879], [10.039, 9.819, 17.325], [9.223, 6.979, 17.816], [5.817, 10.494, 15.635], [1.352, 4.618, 23.978], [9.99, 9.994, 19.431], [8.358, 6.063, 22.447], [2.872, 1.111, 17.844], [8.197, 6.243, 20.168], [10.158, 6.168, 19.382], [0.458, 8.31, 19.487], [1.183, 0.759, 20.277], [6.601, 2.227, 21.972], [5.333, 4.544, 16.3], [1.346, 2.174, 23.915], [7.898, 6.428, 14.26], [3.101, 3.47, 23.554], [1.489, 5.945, 20.358], [6.602, 3.477, 23.558], [9.373, 4.156, 19.439], [4.856, 9.868, 23.974], [6.52, 1.583, 16.541], [10.099, 7.47, 21.956], [3.135, 5.282, 19.243], [4.753, 0.701, 20.372], [8.228, 9.069, 19.532], [2.766, 1.625, 15.961], [10.405, 2.606, 19.892], [6.606, 10.197, 22.161], [8.358, 9.875, 23.972], [3.177, 1.882, 19.658], [3.106, 4.941, 22.162], [3.508, 4.976, 17.11], [6.598, 10.341, 19.829], [10.102, 10.196, 22.15], [4.311, 3.416, 19.2], [3.1, 2.22, 21.966], [2.962, 10.294, 15.173], [4.856, 0.812, 22.452], [10.106, 8.724, 23.54], [1.353, 0.808, 22.439], [10.094, 2.224, 21.96], [9.984, 1.53, 18.239], [1.984, 3.426, 15.294], [7.128, 8.386, 16.766], [8.354, 2.182, 23.924], [4.856, 6.059, 22.451], [0.583, 1.324, 15.765], [3.107, 8.722, 23.544], [6.616, 7.475, 21.965], [3.109, 7.468, 21.962], [3.108, 10.193, 22.154], [4.85, 4.62, 23.982], [3.271, 7.2, 18.418], [5.397, 7.647, 14.752], [1.355, 7.427, 23.91], [1.724, 3.343, 19.66], [1.72, 5.278, 16.117], [6.142, 6.41, 13.343], [8.365, 7.431, 23.922], [6.605, 4.948, 22.168], [6.55, 1.209, 18.424], [8.353, 0.816, 22.446], [1.355, 6.054, 22.443], [7.322, 7.452, 18.452], [4.848, 2.177, 23.928], [8.536, 0.921, 20.367], [4.861, 7.428, 23.92], [8.355, 4.625, 23.979], [10.104, 4.942, 22.158], [4.752, 5.728, 20.347], [6.611, 8.725, 23.55], [10.101, 3.471, 23.55], [1.356, 9.868, 23.965], [6.975, 0.282, 12.391], [6.138, 8.362, 12.402], [6.954, 3.538, 16.882], [0.354, 7.923, 16.508], [4.463, 8.569, 16.698], [5.72, 8.8, 18.994], [9.632, 5.657, 12.447], [2.673, 8.814, 13.741], [2.209, 7.187, 15.664], [5.378, 4.92, 14.386], [10.489, 10.279, 12.69], [10.193, 3.041, 13.88], [7.558, 9.189, 14.676], [0.921, 5.386, 17.862], [6.14, 5.877, 17.783], [6.689, 4.124, 19.552], [2.715, 8.458, 20.002], [9.936, 7.92, 14.188]]}, "structure_after_r2SCAN": {"cell_angstrom": [10.5, 10.5, 29.0], "elements": "Si O Si O O O O O O Si O O O O Si Si O Si O Si O O O O Si O Si Si O O Si O O Si Si Si O O O Si O Si O O O Si Si Si Si O O O O O O O O O O O Si Si O O Si O O Si O O O O O O O Hf Hf O O Hf O O O Hf O O Hf O Hf O O Hf O Hf O O Hf Hf O O Hf O O Hf O O O O Hf Hf Hf O O O O O Hf O Hf O O O O O O O O Hf Hf O O O Hf Hf Hf O O O O O O Hf Hf O O O O Hg Ac O O Hg O O Hg Ac Ac O O Ac Hg O", "tags": "000101000011010100011110011110011111011001010010000110010001110111100011112121111121212121212111112212112121222211122122222112111221221212221222111111111111111111", "positions_angstrom": [[9.522, 5.212, 6.24], [1.116, 10.161, 7.451], [8.882, 2.516, 6.233], [2.223, 9.69, 11.093], [2.77, 6.05, 5.408], [8.099, 2.69, 12.648], [8.828, 3.955, 5.456], [6.67, 3.954, 8.806], [2.35, 8.626, 5.526], [1.227, 9.735, 5.861], [2.665, 7.346, 12.108], [7.071, 5.907, 11.465], [7.623, 1.512, 5.966], [3.986, 8.141, 9.922], [9.323, 7.994, 6.18], [3.388, 4.387, 8.981], [2.025, 3.406, 5.145], [4.542, 7.228, 8.691], [2.175, 1.933, 7.196], [3.292, 0.386, 10.622], [8.558, 1.12, 10.438], [0.853, 1.703, 9.489], [2.798, 1.777, 11.247], [5.944, 7.46, 7.872], [6.15, 8.318, 6.492], [4.727, 10.43, 11.136], [9.457, 6.599, 13.686], [10.179, 7.912, 9.286], [3.066, 0.377, 9.027], [8.635, 5.38, 7.608], [1.447, 2.0, 5.739], [4.508, 2.662, 15.779], [6.241, 2.238, 10.719], [6.147, 9.724, 11.462], [8.581, 5.737, 10.982], [1.539, 2.687, 10.662], [1.71, 0.561, 5.018], [4.28, 3.08, 9.23], [7.023, 9.505, 10.105], [3.375, 7.465, 5.976], [9.518, 6.581, 5.398], [7.515, 1.715, 11.58], [7.717, 8.217, 6.072], [4.289, 5.718, 9.29], [3.365, 7.484, 7.601], [2.111, 4.739, 6.122], [2.527, 8.079, 10.691], [8.258, 4.146, 8.583], [6.875, 0.624, 7.132], [3.033, 4.495, 7.417], [9.944, 7.774, 7.686], [8.358, 1.366, 15.59], [0.566, 2.898, 11.876], [5.924, 9.937, 6.585], [8.842, 2.826, 7.831], [9.743, 9.429, 9.761], [4.935, 7.755, 5.521], [0.576, 4.932, 6.62], [10.242, 9.147, 5.492], [1.231, 7.677, 9.765], [8.355, 10.271, 9.565], [5.813, 2.677, 9.236], [5.98, 1.523, 8.125], [2.099, 4.066, 9.937], [9.731, 0.96, 16.386], [8.869, 4.418, 10.056], [9.166, 6.975, 10.097], [1.67, 0.915, 8.348], [10.326, 1.927, 5.862], [8.086, 10.448, 7.978], [10.332, 5.698, 14.705], [9.571, 9.907, 16.885], [9.045, 7.068, 17.58], [5.721, 10.585, 15.349], [1.176, 4.748, 23.668], [9.762, 10.146, 19.071], [8.182, 6.193, 22.138], [2.72, 1.205, 17.537], [8.028, 6.286, 19.915], [9.955, 6.152, 19.098], [0.319, 8.508, 19.017], [0.998, 0.885, 19.96], [6.425, 2.357, 21.662], [5.243, 4.687, 16.109], [1.17, 2.304, 23.605], [7.871, 6.708, 14.1], [2.925, 3.6, 23.244], [1.282, 6.098, 20.052], [6.426, 3.607, 23.249], [9.202, 4.21, 19.064], [4.68, 9.998, 23.665], [6.33, 1.728, 16.219], [9.923, 7.6, 21.647], [2.926, 5.36, 18.957], [4.596, 0.857, 20.059], [8.061, 9.178, 19.279], [2.653, 1.734, 15.668], [10.236, 2.678, 19.59], [6.43, 10.327, 21.851], [8.182, 10.005, 23.662], [2.99, 1.99, 19.367], [2.93, 5.071, 21.853], [3.394, 5.132, 16.826], [6.412, 10.427, 19.561], [9.926, 10.326, 21.841], [4.111, 3.523, 18.873], [2.924, 2.35, 21.657], [2.937, 10.435, 14.872], [4.68, 0.941, 22.142], [9.93, 8.854, 23.231], [1.177, 0.938, 22.13], [9.918, 2.354, 21.651], [9.928, 1.599, 17.874], [1.778, 3.554, 15.107], [6.812, 8.396, 16.591], [8.178, 2.312, 23.614], [4.68, 6.189, 22.141], [0.449, 1.289, 15.382], [2.931, 8.852, 23.235], [6.44, 7.605, 21.656], [2.933, 7.598, 21.652], [2.932, 10.323, 21.844], [4.674, 4.75, 23.673], [3.078, 7.285, 18.214], [5.022, 7.582, 14.549], [1.179, 7.557, 23.6], [1.542, 3.462, 19.391], [1.64, 5.443, 15.888], [6.079, 6.475, 13.212], [8.189, 7.561, 23.613], [6.429, 5.078, 21.859], [6.377, 1.158, 18.043], [8.177, 0.945, 22.136], [1.179, 6.184, 22.134], [7.141, 7.511, 18.295], [4.672, 2.307, 23.618], [8.395, 1.082, 20.024], [4.685, 7.558, 23.611], [8.179, 4.755, 23.669], [9.928, 5.072, 21.848], [4.555, 5.83, 20.044], [6.435, 8.855, 23.241], [9.925, 3.601, 23.24], [1.18, 9.998, 23.655], [6.995, 0.333, 12.344], [6.112, 8.431, 12.36], [6.784, 3.636, 16.756], [0.362, 8.094, 16.568], [4.335, 8.714, 16.622], [5.541, 8.838, 18.861], [9.552, 5.694, 12.316], [2.993, 8.753, 13.646], [2.042, 7.404, 15.49], [5.524, 4.879, 14.18], [10.791, 9.612, 12.416], [10.006, 3.252, 13.893], [7.501, 9.295, 14.628], [0.8, 5.452, 17.596], [5.982, 5.96, 17.6], [6.519, 4.148, 19.357], [2.41, 8.593, 19.771], [9.865, 8.19, 13.636]]}, "run_times": ["melt and quench of 2 cells with the learned potential PET-MAD, 64 runs (162 atoms): 2,187 to 12,971 s each on 4 vCPUs (AMD EPYC, Intel Xeon).", "r²SCAN relaxation, 117 runs (162 atoms): 395 to 4,771 s each on 16 vCPUs (AMD EPYC, Intel Xeon).", "HSE06 single point (162 atoms): 1,364 s on 16 vCPUs (AMD EPYC)."]}